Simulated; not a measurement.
{"formula": "Ag2HgSnS4", "space_group": "Pmn2_1", "property": "Raman spectrum", "method": {"name": "harmonic modes at Γ, from force constants by displacements in r²SCAN+rVV10, and Born charges and Raman tensors by perturbation theory in r²SCAN, with Placzek's formula for a powder's areas at 532 nm and 300 K, off resonance", "program": "The DFT code, with our own scripts for the modes, their symmetries and their areas", "known_error": "In our tests on 40 insulators, half of 110 measured Raman lines were met within 1.4%, and nine in ten within 7%."}, "notes": ["Strongest means of largest area. Widths aren't calculated, and a narrow line may stand taller.", "Only a few kinds of bond are examined in naming a mode's motion, so it may also stretch others.", "Stability away from Γ wasn't calculated.", "The values leave out spin–orbit coupling.", "The remaining notes are on the crystal's structure and ground state.", "r²SCAN+rVV10 puts Cu's and Ag's filled d levels too high, so such a compound's gap is typically 0.6 to 1.1 eV too narrow, and can close."], "caution": "Some of these results are doubtful; see the notes after them.", "values": {"lines_allowed_by_symmetry": 45, "strongest_line_cm-1": null, "strongest_line_percent_of_area": null, "strongest_line_efficiency_1e-9_per_cm_per_sr": null, "total_efficiency_1e-9_per_cm_per_sr": null, "lines": [{"frequency_cm-1": 18, "symmetry": "B1", "area_percent_of_strongest": null, "kinetic_energy_and_motion": "Ag 45%, Hg 44%"}, {"frequency_cm-1": 21, "symmetry": "A2", "area_percent_of_strongest": null, "kinetic_energy_and_motion": "Hg 56%, Ag 26%"}, {"frequency_cm-1": 23, "symmetry": "A2", "area_percent_of_strongest": null, "kinetic_energy_and_motion": "Ag 62%, Hg 20%"}, {"frequency_cm-1": 25, "symmetry": "A1", "area_percent_of_strongest": null, "kinetic_energy_and_motion": "Hg 45%, Ag 43%"}, {"frequency_cm-1": 31, "symmetry": "B2", "area_percent_of_strongest": null, "kinetic_energy_and_motion": "Hg 63%, Ag 26%"}, {"frequency_cm-1": 34, "symmetry": "A1", "area_percent_of_strongest": null, "kinetic_energy_and_motion": "Hg 55%, Ag 34%"}, {"frequency_cm-1": 40, "symmetry": "A2", "area_percent_of_strongest": null, "kinetic_energy_and_motion": "Ag 89%"}, {"frequency_cm-1": 40, "symmetry": "B1", "area_percent_of_strongest": null, "kinetic_energy_and_motion": "Ag 88%"}, {"frequency_cm-1": 47, "symmetry": "B2", "area_percent_of_strongest": null, "kinetic_energy_and_motion": "Hg 59%, Sn 21%"}, {"frequency_cm-1": 52, "symmetry": "A1", "area_percent_of_strongest": null, "kinetic_energy_and_motion": "Sn 34%, Hg 31%, Ag 25%"}, {"frequency_cm-1": 56, "symmetry": "B2", "area_percent_of_strongest": null, "kinetic_energy_and_motion": "Ag 65%, Sn 22%"}, {"frequency_cm-1": 56, "symmetry": "A2", "area_percent_of_strongest": null, "kinetic_energy_and_motion": "Ag 76%"}, {"frequency_cm-1": 59, "symmetry": "A1", "area_percent_of_strongest": null, "kinetic_energy_and_motion": "Ag 63%, Sn 21%"}, {"frequency_cm-1": 61, "symmetry": "B1", "area_percent_of_strongest": null, "kinetic_energy_and_motion": "Ag 67%, Sn 22%"}, {"frequency_cm-1": 86, "symmetry": "B2", "area_percent_of_strongest": null, "kinetic_energy_and_motion": "Ag 74%, Hg 24%"}, {"frequency_cm-1": 101, "symmetry": "B2", "area_percent_of_strongest": null, "kinetic_energy_and_motion": "Ag 50%, Sn 34%"}, {"frequency_cm-1": 102, "symmetry": "A2", "area_percent_of_strongest": null, "kinetic_energy_and_motion": "Sn 50%, Hg 20%, S 17%"}, {"frequency_cm-1": 104, "symmetry": "B1", "area_percent_of_strongest": null, "kinetic_energy_and_motion": "Ag 39%, Sn 29%, Hg 20%"}, {"frequency_cm-1": 110, "symmetry": "A1", "area_percent_of_strongest": null, "kinetic_energy_and_motion": "Sn 40%, Ag 35%"}, {"frequency_cm-1": 120, "symmetry": "A1", "area_percent_of_strongest": null, "kinetic_energy_and_motion": "Ag 51%, Sn 35%"}, {"frequency_cm-1": 122, "symmetry": "B2", "area_percent_of_strongest": null, "kinetic_energy_and_motion": "Sn 51%, Ag 28%"}, {"frequency_cm-1": 188, "symmetry": "A2", "area_percent_of_strongest": null, "kinetic_energy_and_motion": "S 85%, Ag 15%; stretches Ag–S"}, {"frequency_cm-1": 192, "symmetry": "B1", "area_percent_of_strongest": null, "kinetic_energy_and_motion": "S 78%; stretches Ag–S"}, {"frequency_cm-1": 208, "symmetry": "A1", "area_percent_of_strongest": null, "kinetic_energy_and_motion": "S 84%; stretches Ag–S"}, {"frequency_cm-1": 211, "symmetry": "A2", "area_percent_of_strongest": null, "kinetic_energy_and_motion": "S 94%"}, {"frequency_cm-1": 225, "symmetry": "B1", "area_percent_of_strongest": null, "kinetic_energy_and_motion": "S 95%; stretches Ag–S"}, {"frequency_cm-1": 228, "symmetry": "B2", "area_percent_of_strongest": null, "kinetic_energy_and_motion": "S 88%; stretches Ag–S"}, {"frequency_cm-1": 228, "symmetry": "A1", "area_percent_of_strongest": null, "kinetic_energy_and_motion": "S 87%"}, {"frequency_cm-1": 229, "symmetry": "B1", "area_percent_of_strongest": null, "kinetic_energy_and_motion": "S 98%; stretches Ag–S"}, {"frequency_cm-1": 232, "symmetry": "A2", "area_percent_of_strongest": null, "kinetic_energy_and_motion": "S 89%; stretches Ag–S"}, {"frequency_cm-1": 232, "symmetry": "B2", "area_percent_of_strongest": null, "kinetic_energy_and_motion": "S 88%"}, {"frequency_cm-1": 249, "symmetry": "B1", "area_percent_of_strongest": null, "kinetic_energy_and_motion": "S 88%; stretches Ag–S"}, {"frequency_cm-1": 251, "symmetry": "A2", "area_percent_of_strongest": null, "kinetic_energy_and_motion": "S 91%; stretches Ag–S"}, {"frequency_cm-1": 253, "symmetry": "A1", "area_percent_of_strongest": null, "kinetic_energy_and_motion": "S 97%"}, {"frequency_cm-1": 254, "symmetry": "B2", "area_percent_of_strongest": null, "kinetic_energy_and_motion": "S 95%; stretches Ag–S"}, {"frequency_cm-1": 256, "symmetry": "B2", "area_percent_of_strongest": null, "kinetic_energy_and_motion": "S 96%"}, {"frequency_cm-1": 265, "symmetry": "A1", "area_percent_of_strongest": null, "kinetic_energy_and_motion": "S 94%; stretches Ag–S"}, {"frequency_cm-1": 325, "symmetry": "B1", "area_percent_of_strongest": null, "kinetic_energy_and_motion": "S 80%, Sn 19%; stretches Sn–S"}, {"frequency_cm-1": 328, "symmetry": "A1", "area_percent_of_strongest": null, "kinetic_energy_and_motion": "S 99%; stretches Sn–S"}, {"frequency_cm-1": 329, "symmetry": "B2", "area_percent_of_strongest": null, "kinetic_energy_and_motion": "S 99%; stretches Sn–S"}, {"frequency_cm-1": 329, "symmetry": "A2", "area_percent_of_strongest": null, "kinetic_energy_and_motion": "S 80%, Sn 20%; stretches Sn–S"}, {"frequency_cm-1": 338, "symmetry": "A1", "area_percent_of_strongest": null, "kinetic_energy_and_motion": "S 80%, Sn 20%; stretches Sn–S"}, {"frequency_cm-1": 340, "symmetry": "B2", "area_percent_of_strongest": null, "kinetic_energy_and_motion": "S 81%, Sn 19%; stretches Sn–S"}, {"frequency_cm-1": 341, "symmetry": "A1", "area_percent_of_strongest": null, "kinetic_energy_and_motion": "S 83%, Sn 17%; stretches Sn–S"}, {"frequency_cm-1": 349, "symmetry": "B2", "area_percent_of_strongest": null, "kinetic_energy_and_motion": "S 80%, Sn 20%; stretches Sn–S"}], "optical_modes_by_where_symmetry_allows_them": {"Raman": "10A2", "Raman and infrared": "13A1 + 9B1 + 13B2"}, "mean_electronic_permittivity": 8.0}, "structure": {"cell": {"a": 8.003, "b": 7.174, "c": 6.772}, "sites": [["Ag", "4b", 0.2545, 0.1692, 0], ["Hg", "2a", 0, 0.647, 0.0154], ["Sn", "2a", 0, 0.3323, 0.5142], ["S", "2a", 0, 0.3208, 0.158], ["S", "2a", 0, 0.6474, 0.6361], ["S", "4b", 0.243, 0.1636, 0.6296]], "relaxed_in": "r²SCAN+rVV10", "starting_structure": "a calculated one from the Materials Project"}, "ground_state": {"method": "r²SCAN+rVV10", "program": "dft", "energy_above_hull_meV_per_atom": 17, "magnetic_order": "none"}, "notes_on_the_results": {"notes": ["In r²SCAN+rVV10 the least direct gap is only 0.35 eV, under our limit of 0.7 eV, below which a response of third order depends strongly on the gap, and may not be converged. So the lines' areas are unsettled, and nothing that rests on them counts as a value.", "Its lines under 50 cm⁻¹ aren't counted among the strongest, in the shares or in the efficiencies. They lie close to the laser's own line, and their areas go nearly as the inverse square of an unsure frequency. As calculated, and in percent of the strongest line above 50 cm⁻¹, those areas are under 1 at 18, under 1 at 21, 14 at 23, 19 at 25, 2 at 31, 3 at 34, under 1 at 40, under 1 at 40 and under 1 at 47 cm⁻¹.", "By the unsettled areas, the line of largest area above 50 cm⁻¹, at 328 cm⁻¹ and of symmetry A1, has an efficiency of 23876 × 10⁻⁹ per cm and steradian, and 45% of the area of all the transverse lines above 50 cm⁻¹. Together, they have 52788 × 10⁻⁹ per cm and steradian.", "In the vibration at 328 cm⁻¹, with the largest move of an atom taken as 0.1 Å, the first-order changes of length include +0.06 to +0.10 Å for Sn–S (2.41 to 2.42 Å long), −0.04 to −0.02 Å for Ag–S (2.51 to 2.54 Å long, and changing most at 2.54) and −0.04 to −0.02 Å for Hg–S (2.53 to 2.58 Å long, and changing most at 2.57).", "For the three strongest lines above 50 cm⁻¹ by the unsettled areas, the sites with at least 15% of the kinetic energy are: S2 (36%), S1 (35%) and S3 (28%) in the A1 line at 328 cm⁻¹; S2 (56%) and S3 (40%) in the A1 line at 253 cm⁻¹; S3 (60%) and S1 (18%) in the A1 line at 208 cm⁻¹. An element's sites are numbered in the structure's order.", "With a least direct gap of only 0.35 eV in r²SCAN+rVV10, the Raman strengths are rough, and in our test a gap of 1.2 eV gave ZnO the wrong strongest line. They grow fast as a gap narrows, so any error in the gap shows in them, and a laser of 2.33 eV that is near the real gap, or above it, gives other strengths, by resonance.", "The lowest frequency is too near zero to tell whether the crystal would distort, since for such a vibration a real one under 20 cm⁻¹ can't be told from an imaginary one.", "Polar modes are given at their transverse frequencies, with only the Raman area that is scattered within about 15 cm⁻¹ of those. Their longitudinal and oblique waves scatter at other frequencies, up to 360 cm⁻¹, and are left out of the lines, the total and the shares."]}, "run_times": {"this_property": ["r²SCAN+rVV10 finite-difference Γ-point phonons with their ground state, 2 runs (16 atoms): 16 s (96 k-points) and 44 s (420 k-points) on one H100 GPU.", "r²SCAN DFPT permittivity and Born charges with their ground state (16 atoms, 96 k-points, further k-points of its own for the field's response): 13 min on 4 vCPUs (Intel Xeon Platinum 8124M).", "r²SCAN DFPT Raman tensors and χ⁽²⁾ with their ground state (16 atoms, 48 k-points, 392-point k-mesh for the density and further k-points of its own for the field's response): 42 min on 16 vCPUs (Intel Xeon).", "Together these used 12 vCPU-hours and 60 s of an H100."]}}